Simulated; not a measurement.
{"formula": "Ca2Ni3CuSn4", "space_group": "P-4m2", "property": "plasma frequency and Fermi velocity", "method": {"name": "r²SCAN", "program": "The DFT code and BoltzTraP2 26.3.1", "known_error": "In our tests on 28 metals, its plasma frequencies missed the measured ones by 13% in the median and were mostly too high, most of all in the magnets Fe and FeSn, at 1.7 and 2.6 times the measured."}, "notes": ["BoltzTraP2 interpolated the bands from 252 irreducible k-points. The sums over the Fermi surface are at 300 K, without spin–orbit coupling. The plasma frequency is Drude's, unscreened. All electrons are taken to have one mean free path λ, which isn't calculated. Correlations that make electrons heavier are left out."], "values": {"plasma_frequency_eV": 4.85, "rms_fermi_velocity_1e5_m_per_s": 6.09, "resistivity_times_mean_free_path_1e-16_ohm_m2": 13.4, "lowest_plasma_frequency_eV": 4.04, "highest_plasma_frequency_eV": 5.2, "resistivity_times_mean_free_path_along_best_axis_1e-16_ohm_m2": 11.0, "resistivity_times_mean_free_path_along_worst_axis_1e-16_ohm_m2": 23.3}, "structure": {"cell": {"a": 4.404, "c": 10.28}, "sites": [["Ca", "2g", 0, 0.5, 0.2425], ["Ni", "1a", 0, 0, 0], ["Ni", "2g", 0, 0.5, 0.6278], ["Cu", "1b", 0.5, 0.5, 0], ["Sn", "1c", 0.5, 0.5, 0.5], ["Sn", "1d", 0, 0, 0.5], ["Sn", "2g", 0, 0.5, 0.8714]], "relaxed_in": "r²SCAN", "starting_structure": "a calculated one from the Alexandria database"}, "ground_state": {"method": "r²SCAN", "program": "dft", "energy_above_hull_meV_per_atom": 31, "magnetic_order": "none"}, "notes_on_the_results": {"notes": ["The plasma frequency is 5.20 eV in the ab plane and 4.04 along c, with a root mean square of 4.85. On their own k-mesh, these sums have 0.48 states per eV and atom at the Fermi level.", "The resistivity times λ is 11.0 × 10⁻¹⁶ Ω m² in the ab plane and 23.3 along c, with a harmonic mean of 13.4."]}, "run_times": {"this_property": ["r²SCAN single point with band energies (10 atoms, 256 k-points, bands at 50 k-points): 34 s on 4 vCPUs (AMD EPYC).", "r²SCAN single point with band energies, 4 runs (10 atoms, 256 k-points): from 17 s (bands at 115 k-points) to 36 s (bands at 320 k-points) on 16 vCPUs (AMD EPYC), summing to 1.9 min.", "BoltzTraP2, band interpolation and Boltzmann transport, 3 runs (10 atoms, 7 bands): from 7 s (115 irreducible k-points) to 8 s (50 irreducible k-points) on 4 vCPUs (AMD EPYC), summing to 22 s.", "Together these used 34 vCPU-minutes."]}}